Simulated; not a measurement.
{"formula": "Nb6C5", "space_group": "C2/m", "property": "core-level shift in X-ray photoemission", "of": {"line": "Nb 3d", "reference": "niobium, in space group 229"}, "method": {"name": "r²SCAN without spin–orbit coupling, with a core electron lifted to the Fermi level on one atom in a supercell of 55 atoms, and the valence electrons relaxed (ΔSCF). Our own script subtracts the reference crystal's result", "program": "VASP 6.6.1", "known_error": "In our tests on 43 lines of metals it missed the measured shifts by 0.3 eV on average, and Pd's and Pt's in intermetallics were about 0.6 too high."}, "notes": ["The sites of Nb are numbered as the structure lists them, and a value without a site is the mean over its atoms.", "A positive shift is a higher binding energy than the reference's. The initial-state part is from the level's depth in the ground state, and the screening part is positive where the hole is screened less well than in the reference. Satellites, vibrations and surfaces are left out.", "The level's depth is from the crystal's own cell, and the screening part from two runs of the supercell with the same settings, with the hole and without. There the hole's atom is a species of its own, and the others may have softer PAW files.", "The reference was calculated at its measured structure."], "caution": "The crystal's structure or ground state is in some doubt; see the notes after the results.", "values": {"binding_energy_from_the_fermi_level_eV": 203.87, "binding_energy_shift_eV": 1.57, "initial_state_part_eV": 1.47, "screening_part_eV": 0.1, "binding_energy_from_the_fermi_level_by_site_eV": {"Nb1": 204.0, "Nb2": 203.8}, "binding_energy_shift_by_site_eV": {"Nb1": 1.69, "Nb2": 1.5}, "initial_state_part_by_site_eV": {"Nb1": 1.58, "Nb2": 1.42}, "screening_part_by_site_eV": {"Nb1": 0.12, "Nb2": 0.09}, "counted_from": "the Fermi level", "reference_counted_from": "the Fermi level"}, "structure": {"cell": {"a": 5.491, "b": 9.49, "c": 5.48, "beta": 109.68}, "sites": [["Nb", "4i", 0.2356, 0, 0.7645], ["Nb", "8j", 0.2405, 0.1766, 0.2465], ["C", "2a", 0, 0, 0], ["C", "4g", 0, 0.3331, 0], ["C", "4h", 0, 0.1647, 0.5]], "relaxed_in": "r²SCAN", "starting_structure": "a measured one from the Crystallography Open Database"}, "ground_state": {"method": "r²SCAN", "program": "our DFT code", "energy_above_hull_meV_per_atom": 0, "magnetic_order": "none"}, "notes_on_the_results": {"notes": ["The remaining notes are on the crystal's structure and ground state.", "Learned potentials relaxed some other structures of this formula and put them higher, and DFT didn't calculate them, so one may still be lower."]}, "run_times": {"this_property": ["VASP, r²SCAN ground state with its core levels, 2 runs: 19 s (1 atom, 23×23×23 k-mesh) and 3.5 min (11 atoms, 9×9×9 k-mesh) on 16 vCPUs (AMD EPYC).", "VASP, r²SCAN ΔSCF core-level binding energy from a ground state and a core-hole run, 3 runs: from 7.2 min (27 atoms, 4×4×4 k-mesh) to 20 min (55 atoms, 48 k-points) on 16 vCPUs, summing to 40 min.", "Together these used 12 vCPU-hours.", "Its runs, timed or not, include those on its reference."]}}